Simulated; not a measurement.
{"formula": "Ca2Cu15Al2", "space_group": "R-3m", "property": "orbital make-up of the electronic states", "method": {"name": "r²SCAN, with Löwdin's projections of the states", "program": "our DFT code", "known_error": "In our tests on 61 crystals, our DFT code and VASP agreed within 0.05 eV on a centre and 1 point on a share nine times in ten, but another choice of orbitals often changes a share by 10 to 60% of itself, and typically moves a centre by 0.1 eV, or by 0.3 for an early metal's d and 0.7 for a metal's p."}, "notes": ["Our DFT code projects the states on free atoms' orbitals, made orthogonal by Löwdin's method, and our own script averages over energy, so counts and shares are approximate.", "A shell's centre is the mean energy of the middle 80% of its filled states, over all its element's atoms, and its marks are the means around their 10% and 90% points. Its count includes its share of the bonds, so a formally empty shell has one too.", "Energies are from the Fermi level, and states are counted down to −12 eV, or −17 for Al 3p. A shell may have gaps between its marks, so its centre is a mean and needn't be a level. Weight in a distant band can pull a mark far out, and the centre too.", "Densities of states are of both spins, and are converged to about 5%, except beside narrow peaks and in dips. Those at the Fermi level are averaged over about 0.1 eV, so beside a steep edge they take in its tail.", "The empty d shell of Ca is projected on for the shares, and not for the counts.", "The d shell of Ca is wide enough to take in part of the neighbours' states, so its weight at the Fermi level can be too high."], "caution": "Some of these results are doubtful; see the notes after them.", "structure": {"cell": {"a": 8.505, "c": 12.608}, "sites": [["Ca", "6c", 0, 0, 0.3499], ["Cu", "9d", 0.5, 0, 0.5], ["Cu", "18f", 0.2935, 0, 0], ["Cu", "18h", 0.1645, 0.8355, 0.1792], ["Al", "6c", 0, 0, 0.1024]], "relaxed_in": "r²SCAN", "starting_structure": "a calculated one from the Alexandria database"}, "values": {"filled_shells": {"Cu 3d": {"electrons_per_atom": 9.8, "centre_eV": -3.13, "lower_mark_eV": -4.5, "upper_mark_eV": -2.0}, "Al 3p": {"electrons_per_atom": 2.7, "centre_eV": -3.93, "lower_mark_eV": -7.3, "upper_mark_eV": -0.4}}, "states_at_the_fermi_level_per_eV_per_atom": 0.38, "mean_states_per_eV_per_atom_in_ranges_from_the_fermi_level": {"−1.5 to 0 eV": 0.38, "−0.3 to 0 eV": 0.41, "0 to 0.3 eV": 0.4, "0 to 1.5 eV": 0.35}, "shares_at_the_fermi_level_percent": {"Cu 3d": 23, "Al 3p": 20, "Ca 3d": 10, "the rest": 47}, "states_at_the_fermi_level_per_eV_per_atom_of_its_element": {"Ca 3d": 0.36, "Cu 3d": 0.11, "Al 3p": 0.72}}, "ground_state": {"method": "r²SCAN", "program": "our DFT code", "energy_above_hull_meV_per_atom": 41, "magnetic_order": "none"}, "notes_on_the_results": {"notes": ["Within 1.5 eV of the Fermi level the density of states, per eV and atom and averaged over about 0.1 eV, is highest (0.42) at −1.30 eV. Within 1.5 eV of the Fermi level it is lowest (0.29) at the upper end of that range.", "The rest of the states lies in shells that aren't named, such as most elements' outer s, or in no orbital, as between the atoms. At the Fermi level it is so large that the named shells are a poor description. Most metals' empty p shells aren't projected on, so their neighbours' counts and shares take in part of that weight."]}, "run_times": {"this_property": ["Our DFT code, r²SCAN single point with density of states, 2 runs (19 atoms, 6×6×6 k-mesh, 11×11×11 k-mesh for the density of states): 69 to 84 s each on 16 vCPUs (Intel Xeon).", "Of these, the runs added for the analysis of the shells (methods run: r²SCAN) used 22 vCPU-minutes.", "Of these, the runs added for the analysis of the Fermi level (methods run: r²SCAN) used 18 vCPU-minutes.", "A calculation may also rest on runs that weren't added for it."]}}